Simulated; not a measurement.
{"formula": "BaCo4B4", "space_group": "P4_2/n", "property": "magnetic ground state among collinear orders", "method": {"name": "r²SCAN", "program": "dft", "known_error": "On metals of V to Ni other than oxides and halides in our tests, it told rightly whether a magnet has a net moment or is an antiferromagnet in 82 of 96, made strong magnets' net moments 14% too large on average, and gave moments to 13 of 22 that have no magnetic order. Its competing phases and elements may have used any of our builds. Put on one zero, their energies agreed within 0.13 meV per atom in nine of ten, but about one magnetic run in fifty ended in another state."}, "notes": ["The moments are spins alone, and a site's is that within a sphere whose radius is about 0.4 of its atom's shortest bond.", "The polarisation is averaged over about 0.1 eV.", "Moments that are too large can reverse the polarisation's sign, as they do in iron.", "r²SCAN puts the magnetic metals Cr, Fe and Co too low in energy beside many of their compounds, so one that has been made can seem unstable, most of all where that element is among its competing phases.", "In our tests r²SCAN made most magnetic metals' net moments too large, a few by over half. A weak moment can be several times too large, and even a large one may not be real."], "caution": "Some of these results are doubtful; see the notes after them.", "values": {"magnetic_order": "ferromagnetic", "kind_of_order_is_decided_in_this_method": true, "net_moment_μB_per_formula_unit": 2.04, "magnetisation_T": 0.24, "site_moments_μB": {"Co": 0.6}, "spin_polarisation_at_fermi_level_percent": 80, "list_of_orders": [{"order": "parallel spins", "energy_meV_per_magnetic_atom": 0}, {"order": "spins opposed in none of the Co–Co pairs at 2.50 Å, none at 2.57 Å, all at 2.89 Å and all at 4.05 Å", "energy_meV_per_magnetic_atom": 19.7}, {"order": "spins opposed in none of the Co–Co pairs at 2.50 Å, half at 2.57 Å, none at 2.89 Å and half at 4.05 Å", "energy_meV_per_magnetic_atom": 22}, {"order": "spins opposed in all of the Co–Co pairs at 2.50 Å, half at 2.57 Å, none at 2.89 Å and all at 4.05 Å (0.7 μB on Co)", "energy_meV_per_magnetic_atom": 29}]}, "structure": {"origin_choice": 2, "cell": {"a": 7.3, "c": 3.735}, "sites": [["Ba", "2a", 0.25, 0.25, 0.25], ["Co", "8g", 0.1185, 0.6401, 0.1457], ["B", "8g", 0.0527, 0.9145, 0.1452]], "relaxed_in": "r²SCAN", "starting_structure": "a guess, made by putting other elements into a known structure and scaling its cell"}, "ground_state": {"method": "r²SCAN", "program": "dft", "energy_above_hull_meV_per_atom": 159}, "notes_on_the_results": {"notes": ["By their coarse meshes of k-points, the list's energies can be several meV off.", "This is the lowest state found from 13 collinear starts. The list's distances and energies, per Co, are from rougher runs with fewer k-points, on the structure relaxed from parallel spins. With the two compared states relaxed and with the full k-points, the best other state lies 16.9 meV per Co higher. The list leaves out further states, from +31 up."]}}